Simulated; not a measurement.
{"formula": "HgIn2Te4", "space_group": "I-42m", "property": "relaxed structure and ground state", "method": {"name": "optB86b-vdW", "program": "VASP 6.6.1", "in_general": "The crystal is relaxed with density functional theory in VASP, a plane-wave PAW code, using optB86b-vdW, a nonlocal van der Waals functional, with spin. DFT starts from a learned potential's guess (PET-MAD or PET-OMat) where that lies near the starting structure, and from the starting structure too where the guess goes far. A few collinear magnetic orders are tried wherever a moment survives, and the relaxation keeps the starting symmetry unless such an order lowers it. All this is at 0 K, for perfectly ordered crystals, without zero-point energy, spin–orbit coupling or a Hubbard U. VASP gives the energies, forces and stresses, and our own optimiser moves the atoms and the cell, with the stress corrected for the finite cutoff.", "caveats": ["Spin–orbit coupling, which is left out, may narrow or close this gap. In our tests on 257 tellurides, pooled over methods from PBE and r²SCAN to hybrids and G₀W₀, it took 0.2 eV off the gap in the median, and up to 0.6.", "Two orderings of Hg and In have been reported. This is the one in I-42m, and the one in I-4 is calculated apart."]}, "values": {"volume_Å3_per_atom": 35.17, "density_g_per_cm3": 6.34, "formation_energy_eV_per_atom": -0.241, "band_gap_eV": 0.34, "least_direct_gap_eV": 0.34, "magnetic_order": "none"}, "structure": {"cell": {"a": 6.236, "c": 12.661}, "sites": [["Hg", "2a", 0, 0, 0], ["In", "4d", 0, 0.5, 0.25], ["Te", "8i", 0.2837, 0.2837, 0.111]], "relaxed_in": "optB86b-vdW", "starting_structure": "a guess, made by ordering Hg and In as in a defect stannite, in the cell of an entry of the Crystallography Open Database", "before_relaxation": {"space_group": "I-42m", "cell": {"a": 6.186, "c": 12.37}, "sites": [["Hg", "2a", 0, 0, 0], ["In", "4d", 0, 0.5, 0.25], ["Te", "8i", 0.273, 0.273, 0.113]]}}, "notes_on_the_results": {"notes": ["Relaxed HgIn₂Te₄: space group I-42m, 7 atoms in the primitive cell, 35.17 Å³ per atom, 6.34 g/cm³", "Neighbours: Hg has 4 Te at 2.87 Å [HgTe₄ tetrahedron, angles 104 to 121°]. In has 4 Te at 2.84 Å [InTe₄ tetrahedron, angles 103 to 113°]. Te has 2 In at 2.84 Å and 1 Hg at 2.87 Å.", "Formation energy: −0.241 eV per atom, from β-Hg (space group I4/mmm; optB86b-vdW puts this form 20 meV per atom lower than α-Hg), tetragonal In (space group I4/mmm) and trigonal Te (space group P3_121).", "Magnetism: no moments survive from a start with parallel spins.", "Band gap (optB86b-vdW): 0.34 eV, direct, at Γ. Spin–orbit coupling, which is left out, may narrow or close this gap. In our tests on 257 tellurides, pooled over methods from PBE and r²SCAN to hybrids and G₀W₀, it took 0.2 eV off the gap in the median, and up to 0.6."]}, "run_times": {"this_calculation": ["The learned potential PET-MAD, first guess at the structure, which DFT may not use (7 atoms): 16 s on 4 vCPUs (AMD EPYC).", "VASP, optB86b-vdW single point, 2 runs (7 atoms): 24 s (16 k-points, spin-polarised, light settings) and 38 s (128 k-points) on 16 vCPUs (AMD EPYC).", "The learned potential PET-OMat, finite-difference Hessian to precondition DFT's relaxation, 2 runs (7 atoms): 9 to 10 s each on 4 vCPUs (AMD EPYC).", "VASP, optB86b-vdW relaxation, 2 runs (7 atoms): 78 s (75 k-points, 3 steps) and 1.9 min (36 k-points, 4 steps) on 16 vCPUs (AMD EPYC).", "VASP, optB86b-vdW single point with band energies (7 atoms, 75 k-points, bands at 96 k-points): 1.8 min on 16 vCPUs (AMD EPYC).", "Together these used 98 vCPU-minutes."]}}